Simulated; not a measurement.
{"formula": "NdGeSi", "space_group": "Imma", "property": "surface energy and work function", "of": {"face": "(0 1 1)", "termination": "Nd, with Si at 0.64 Å beneath it as cut"}, "method": {"name": "r²SCAN on a slab", "program": "our DFT code", "known_error": "In our r²SCAN tests, work functions were 0.2 eV too low on average and up to 0.7 (37 faces of 16 crystals), and five elements' mean surface energies within 21% of measurement; compounds' are untested."}, "notes": ["The surface stress is rough: in our test on one face of a metal, it went from 0.8 to 1.9 N/m with the mesh and the thickness.", "The cut breaks 18.3 Nd–Ge (3.17 to 3.43 Å), 12.2 Nd–Si (3.20 Å) and 3.1 Si–Si (2.37 Å) bonds per nm², for the two new faces together.", "The slab is bare and stoichiometric. A learned potential (PET-OMat) chose its cut and starting positions, from which r²SCAN relaxed it. A reconstruction may have been missed, and no other thickness was tried.", "The remaining notes are on the crystal's structure and ground state.", "Nd is calculated as trivalent, with its 4f electrons held in the core, so their moment and levels are left out. Its PAW file is pslibrary's, regenerated with an added f projector that was set by agreement with VASP."], "values": {"surface_energy_J_per_m2": 0.93, "work_function_eV": 2.83, "tensile_surface_stress_averaged_over_directions_N_per_m": 0.8, "outer_atoms_move_out_from_slab_middle_A": {"Nd": -0.39}}, "structure": {"cell": {"a": 4.13, "b": 4.154, "c": 15.282}, "sites": [["Nd", "4e", 0, 0.25, 0.1211], ["Ge", "4e", 0, 0.25, 0.7005], ["Si", "4e", 0, 0.25, 0.5372]], "relaxed_in": "r²SCAN", "starting_structure": "a calculated one from the Materials Project", "slab": {"atoms": 24, "thickness_A": 16.0, "surface_cell": {"a": 4.13, "b": 8.18, "gamma": 75.4}}}, "ground_state": {"method": "r²SCAN", "program": "our DFT code", "energy_above_hull_meV_per_atom": 56, "magnetic_order_without_4f_moments": "none"}, "run_times": {"this_property": ["The learned potential PET-OMat, first guess at the structure, which DFT may not use (6 atoms): 9 s on 4 vCPUs (Intel Xeon).", "The learned potential PET-OMat, screening and relaxations of candidate slabs, 3 runs (at most 112 atoms): from 43 s (1 face) to 2.5 min (12 faces) on 16 vCPUs, summing to 4.5 min.", "Our DFT code, r²SCAN relaxation in a fixed cell, 3 runs (cell with vacuum): from 20 s (12 atoms, 81 k-points, 7 steps) to 78 s (24 atoms, 45 k-points, 5 steps) on 16 vCPUs, summing to 2.6 min.", "Our DFT code, r²SCAN single point, 6 runs: from 17 s (6 atoms, 1,666 k-points) to 1.7 min (24 atoms, 98 k-points, cell with vacuum) on 16 vCPUs, summing to 4.1 min.", "Together these used 3.0 vCPU-hours.", "These runs were for 3 cuts of its faces together."]}}